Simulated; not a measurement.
{"property": "adsorption energy", "adsorbate": "HfCp(NMe2)3", "adsorbate_name": "(cyclopentadienyl)tris(dimethylamido)hafnium", "adsorbate_formula": "C11H23HfN3", "surface": "bare monoclinic HfO₂(-111)", "series": ["Adsorption of compounds of Hf on bare monoclinic HfO₂(-111), changing the ligands", "Adsorption of HfCp(NMe2)3 on bare oxides, changing the oxide", "Adsorption of HfCp(NMe2)3 on monoclinic HfO₂(-111), changing how the surface is ended"], "definition": "The energy of the slab with one adsorbate, less those of the relaxed clean slab and the free adsorbate, so that a negative one means binding. It has no zero-point, thermal or spin–orbit term.", "method": "Plane-wave PAW DFT, with a dipole correction and Gaussian smearing of 0.01 eV, extrapolated to none. r²SCAN+rVV10 relaxed the slabs at a cutoff of 570 eV with the Γ point. rev-vdW-DF2, RPBE-D3, HSE06-D3 and ωB97M-V are self-consistent single points on those structures, at 510 eV (570 for ωB97M-V). D3 is the dftd3 library's, with zero damping for RPBE and Becke–Johnson damping for HSE06. The free adsorbate is in a box, at Γ, relaxed from a conformer that the learned potential OrbMol chose. The DFT code's cutoffs are the middle of a smooth edge, and its single points have its search for lower electronic states. The slab's runs have no spin, and that with the adsorbate was tested for a magnetic state.", "slab": "The slab was cut from the bulk crystal, with 3 trilayers, of which the lowest is held. Its back is bare and relaxed. Its cell has 72 O and 36 Hf, and one adsorbate on one side, which is 0.76 per nm².", "search": "The learned potential PET-MAD with D3 and another learned potential proposed poses from 240 starts and 48 further moves. DFT took a few steps in 14 trials, and went on to relax 2. The search was for the whole molecule, and didn't look for its reactions, whose products may lie much lower. A further search with PET-MAD, from 80 more starts, let the molecule's ligands slip on its metal, and DFT's trials include its best whole poses. Starts were put in contact, so a barrier may lie between the gas and a structure here.", "known_errors": "Against 25 measured energies of small molecules on bare MgO, TiO₂ and ZnO, r²SCAN+rVV10 passed our check. It missed them by 0.12 eV on average (20% of their mean), always binding too strongly, and changes between like cases by 0.08 eV (23%). The other methods' errors in the energies were 9% in rev-vdW-DF2, 17% in RPBE-D3, 24% in HSE06-D3 and 19% in ωB97M-V. None of those adsorbates had Hf, so this case counts as unchecked. In 76 adsorptions of molecules on silicon and, less often, its oxide and nitride, mostly weak ones, the mean differences from our values corrected to CCSD(T) were 8% (0.05 eV) for r²SCAN+rVV10, 10% for rev-vdW-DF2, 12% for ωB97M-V, 15% for RPBE-D3 and 17% for HSE06-D3. In 70 random cases, two searches that were at least as thorough as this one differed by over 0.05 eV in five (by up to 1.2 eV, or about 50%), and in a sixth only one of them found a minimum with the molecule whole. So a lower structure is missed in a few per cent or more. In 25 cases, 1.3 to 2 times the area moved the energy by 0.02 eV on average (1%), and 0.19 at most. In 27 cases on nine crystalline faces, a slab half as thick again moved it by 0.01 eV on average (1%) and 0.08 at most, but on rutile TiO₂(110) the thickness moved it by up to 0.3 eV (12%).", "adsorption_energy_eV": {"r²SCAN+rVV10": -3.05, "rev-vdW-DF2": -2.34, "RPBE-D3": -2.21, "HSE06-D3": -3.21, "ωB97M-V": -3.44}, "agreement": "The 5 functionals agree on the sign. They span 1.23 eV, or 40% of r²SCAN+rVV10's value.", "log10_of_the_desorption_rate_per_s": {"about": "Only an estimate, which takes the binding energy for the barrier. Its prefactor of 1e16 per second is assumed, and could be off by two or three powers of ten. Each 0.1 eV of error in the energy is about another, and r²SCAN+rVV10 mostly binds too strongly, so the true rate is probably higher, and may lie outside the range. A reaction may come first.", "150 °C": {"r²SCAN+rVV10": -20, "range_over_the_functionals": [-25, -10]}, "300 °C": {"r²SCAN+rVV10": -11, "range_over_the_functionals": [-14, -3]}}, "in_r²SCAN+rVV10": {"geometry": {"about": "A bond here is a distance within 0.4 Å of the sum of two covalent radii, or 0.3 Å with H.", "binding": "Its Hf is bonded to 2 O of the surface; 2 of its N are each bonded to 1 Hf of the surface; 1 of its H is bonded to 1 Hf of the surface; 1 of its C is bonded to 1 Hf of the surface.", "bonds_to_the_surface": {"adsorbate Hf (which had bonds to 5 C and 3 N) to surface O (which had bonds to 2 Hf)": {"ang": [2.16], "bond_index_ICOBI": [0.56]}, "adsorbate N (which had bonds to 2 C and 1 Hf) to surface Hf (which had bonds to 6 O)": {"ang": [2.29, 2.38], "bond_index_ICOBI": [0.45, 0.43]}, "adsorbate Hf (which had bonds to 5 C and 3 N) to surface O (which had bonds to 3 Hf)": {"ang": [2.52], "bond_index_ICOBI": [0.29]}, "adsorbate H (which had bonds to 1 C) to surface Hf (which had bonds to 6 O)": {"ang": [2.29], "bond_index_ICOBI": [0.06]}, "adsorbate C (which had bonds to 3 H and 1 N) to surface Hf (which had bonds to 6 O)": {"ang": [2.79], "bond_index_ICOBI": [0.1]}}, "height_of_its_lowest_C_over_the_outermost_O_ang": 1.08, "its_most_changed_bonds_free_and_adsorbed_ang": {"Hf–N": [[2.047, 2.34], [2.036, 2.276], [2.042, 2.11]], "Hf–C": [[2.559, 2.624], [2.535, 2.58], [2.554, 2.594], [2.512, 2.527]], "C–N": [[1.445, 1.48], [1.447, 1.468], [1.447, 1.465], [1.447, 1.46]]}, "largest_move_in_the_slab_but_for_H_ang": {"O": 0.32}, "shortest_distance_to_its_periodic_images_ang": 4.12}, "parts_of_the_energy_eV": {"straining_the_slab": 1.52, "straining_the_adsorbate": 3.13, "between_its_periodic_images_without_the_slab": -0.01, "joining_the_two_in_those_shapes": -7.69}, "rVV10's_term_within_the_whole_eV": -1.25, "bader_charges_e": {"net_on_the_adsorbate's_atoms": 0.08, "at_its_closest_bonds_before_and_after": {"surface O (which had bonds to 2 Hf)": [-1.25, -1.34], "adsorbate N (which had bonds to 2 C and 1 Hf)": [-1.25, -1.26], "adsorbate Hf (which had bonds to 5 C and 3 N)": [2.35, 2.48], "surface O (which had bonds to 3 Hf)": [-1.39, -1.39]}}, "dipole_of_the_free_adsorbate_debye": 0.21, "shift_of_the_vacuum_level_on_adsorption_eV": -0.66, "other_relaxed_structures": [{"binding": "Its Hf is bonded to 1 O of the surface; 3 of its N are each bonded to 1 Hf of the surface. Within the adsorbate 1 Hf–H bond formed.", "closest_bonds": ["adsorbate Hf (which had bonds to 5 C and 3 N) to surface O (which had bonds to 3 Hf), 2.12 Å", "adsorbate N (which had bonds to 2 C and 1 Hf) to surface Hf (which had bonds to 6 O), 2.37 Å"], "energy_from_the_same_zero_eV": -2.71}], "structure": {"about": "In Å, from the slab's nearest atom, with z along the outward normal.", "cell_ang": [[11.87, 0.0, 0.0], [-4.945, 11.033, 0.0], [0.0, 0.0, 33.0]], "adsorbate": ["Hf -1.22 -0.66 1.66", "C -0.73 -0.98 4.18", "C 0.27 -1.72 3.53", "C 1.09 -0.83 2.80", "C 0.59 0.47 3.01", "C -0.54 0.38 3.85", "H -1.50 -1.40 4.81", "H 0.40 -2.79 3.63", "H 1.93 -1.08 2.17", "H 1.01 1.36 2.58", "H -1.14 1.20 4.21", "C -3.73 -0.74 3.67", "N -3.14 -1.13 2.40", "C -4.21 -1.71 1.62", "H -3.09 -0.07 4.24", "H -4.68 -0.20 3.51", "H -3.97 -1.61 4.29", "H -4.91 -0.95 1.20", "H -3.87 -2.33 0.80", "H -4.85 -2.37 2.23", "C -1.73 -3.86 1.88", "N -1.02 -2.90 1.00", "C 0.36 -3.38 0.99", "H -2.80 -3.70 1.87", "H -1.53 -4.89 1.55", "H -1.38 -3.78 2.91", "H 0.42 -4.39 0.54", "H 1.05 -2.66 0.53", "H 0.76 -3.55 1.99", "C -1.19 2.63 1.79", "N -1.93 1.47 1.29", "C -3.34 1.71 1.63", "H -1.63 3.56 1.39", "H -1.25 2.71 2.88", "H -0.15 2.60 1.50", "H -3.49 1.67 2.72", "H -3.99 0.94 1.19", "H -3.67 2.69 1.28"], "nearest_atoms_of_the_slab": ["O 0.00 0.00 0.00", "O -0.84 -4.60 -1.32", "Hf 1.10 -4.01 -1.62", "Hf -1.51 1.24 -0.96", "O -2.58 3.12 -0.75", "Hf -1.99 -2.83 -1.17", "O -0.05 -2.22 -1.56", "O -2.56 -0.70 -0.49", "O -0.11 2.79 -1.00", "O -3.25 -4.41 -0.56", "O -5.49 4.00 -0.14", "O -6.17 -3.42 -0.12", "O -6.42 -0.87 -1.06", "O -4.02 -2.31 -1.97", "Hf -4.49 -0.35 -1.47", "O 3.00 -4.42 -0.71", "Hf -1.36 4.62 -1.33", "O 3.01 -0.66 -0.54", "O -5.62 1.44 -1.21", "Hf 1.16 -0.58 -1.60", "Hf -2.11 -6.23 -1.05", "Hf -4.47 3.13 -1.59", "O 2.35 -2.43 -2.27", "Hf -5.07 -4.24 -1.55", "O 1.51 -5.97 -2.12", "O -3.27 1.19 -2.21", "Hf 4.19 -2.55 -1.03", "Hf 1.77 3.33 -1.57"]}}, "orbital_levels_from_the_vacuum_eV": {"about": "A thin slab's edges differ from a thick crystal's, and may be those of either face. An empty level within 1.2 eV of the vacuum is left out.", "r²SCAN+rVV10": {"clean_slab_over_the_whole_zone": {"highest_filled": -6.84, "lowest_empty": -2.36}, "free_adsorbate": {"highest_filled": -4.55}, "clean_slab_on_the_mesh": {"highest_filled": -6.86, "lowest_empty": -2.3}, "with_the_adsorbate_on_the_mesh": {"highest_filled": -4.75, "lowest_empty": -1.71, "shares_of_those_on_the_adsorbate": [0.96, 0.05]}}, "HSE06": {"clean_slab_over_the_whole_zone": {"highest_filled": -7.52, "lowest_empty": -1.91}, "free_adsorbate": {"highest_filled": -5.15}, "with_the_adsorbate_on_the_mesh": {"highest_filled": -5.28, "lowest_empty": -1.31, "shares_of_those_on_the_adsorbate": [0.97, 0.13]}}}, "runs_below": "They are those on the slab with its adsorbate, and any that ran out of memory. The references' had like inputs, and are left out with their warnings. The first steps were stopped after six on purpose, which the DFT code can call a failure.", "run_times": ["run in the DFT code that needed more memory, 3 runs: 83 to 296 s each on 8 vCPUs (AMD EPYC).", "relaxations with a learned potential, and not DFT (146 atoms): 63 s on one shared H100.", "search for poses with the learned potential PET-MAD-S 1.6.0 and D3, 2 runs (146 atoms): 1,831 to 3,009 s each on 16 vCPUs (AMD EPYC, Intel Xeon).", "r²SCAN+rVV10 first steps from several poses in the DFT code, 4 runs (146 atoms): 383 to 1,102 s each on 8 vCPUs (AMD EPYC).", "r²SCAN+rVV10 relaxation, 2 runs (146 atoms): 512 to 524 s each on 8 vCPUs (AMD EPYC, Intel Xeon).", "r²SCAN+rVV10 single point, 2 runs (146 atoms): 202 to 356 s each on 16 vCPUs (AMD EPYC).", "rev-vdW-DF2 and RPBE single points (146 atoms): 103 s on 8 vCPUs (AMD EPYC).", "HSE06 single point (146 atoms): 21 s on one H200.", "ωB97M-V single point (146 atoms): 42 s on one H200."]}